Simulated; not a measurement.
{"formula": "Fe2Si", "space_group": "P-3m1", "property": "vacancy", "of": {"defect": "Si vacancy", "ends_as": "Fe on Si's site beside a vacancy of Fe", "charge": 0}, "method": {"name": "r²SCAN supercell, relaxed in a fixed cell", "program": "dft", "known_error": "In 25 pure metals the vacancy's energy was 0.3 eV from the measured one on average and up to 1.1 eV off; no alloy or metallic compound was checked, and of magnetic compounds only two oxides, whose O vacancies were 0.3 and 0.9 eV too high."}, "notes": ["Those differ slightly, which adds to the error of any difference between the runs, and can by itself fail a check.", "It is in an antiferromagnetic supercell of 84 atoms that repeats every 10.3 Å.", "In the compound the chemical potential of Si is at most its element's, and wherever it is lower, the vacancy costs less by as much.", "The remaining notes are on the crystal's structure and ground state.", "r²SCAN puts the magnetic metals Cr, Fe and Co too low in energy beside many of their compounds, so one that has been made can seem unstable, most of all where that element is among its competing phases.", "r²SCAN can give a metal moments that are too large, or that the real one lacks, and can choose the wrong order."], "structure": {"cell": {"a": 3.898, "c": 4.813}, "sites": [["Fe", "1a", 0, 0, 0], ["Fe", "1b", 0, 0, 0.5], ["Fe", "2d", "1/3", "2/3", 0.1789], ["Si", "2d", "1/3", "2/3", 0.6797]], "relaxed_in": "r²SCAN", "starting_structure": "a calculated one from the Materials Project"}, "values": {"formation_energy_with_its_atom_put_in_its_element_eV": 2.16, "the_same_with_no_atom_moved_eV": 3.25, "element_as": "Si (space group Fd-3m)", "change_of_net_moment_muB": 3.7}, "ground_state": {"method": "r²SCAN", "program": "dft", "energy_above_hull_meV_per_atom": 28, "magnetic_order": "antiferromagnetic"}, "notes_on_the_results": {"notes": ["Relaxing moves the nearest atoms: 11 Fe by between 2.27 Å inwards and 0.05 Å outwards. One Fe atom moves into the empty site and leaves its own, so the defect is an antisite beside a vacancy of Fe. The distances that shorten by 0.4 Å or more, to under 3.6 Å, are 3 Fe–Fe from 3.87 to 2.42 Å, 1 Fe–Fe from 2.83 to 2.41 Å, 1 Fe–Fe from 4.76 to 2.50 Å, 1 Fe–Fe from 4.58 to 2.80 Å and 2 Fe–Si from 4.58 to 2.84 Å.", "A learned potential (PET-OMat) gave DFT its first guess. It also pushed the atoms around this vacancy to look for other minima, and the lowest that it reached in that way led DFT to the form that counts. Such a search can miss a still lower one. Also relaxed: the same site from its first guess, 0.86 eV higher (its largest move is Fe's 0.11 Å)."]}, "run_times": {"this_property": ["The learned potential PET-OMat, relaxations of a supercell with a vacancy (83 atoms, 1 defect position): 44 s on 16 vCPUs (AMD EPYC).", "r²SCAN relaxation in a fixed cell, 3 runs (3×3×3 k-mesh, spin-polarised): from 4.1 min (84 atoms, 4 steps) to 7.5 min (83 atoms, 5 steps) on 16 vCPUs (AMD EPYC), summing to 18 min.", "r²SCAN single point, 2 runs (12 atoms, spin-polarised): 14 s (189 k-points) and 83 s (1,260 k-points) on 16 vCPUs (AMD EPYC).", "r²SCAN single point (83 atoms, 3×3×3 k-mesh, spin-polarised): 25 min on 16 vCPUs (AMD EPYC).", "r²SCAN single point (83 atoms, 180 k-points, spin-polarised): 2.5 h on 32 vCPUs (Intel Xeon).", "Together these used 91 vCPU-hours.", "Its runs, timed or not, include those on the perfect crystal, but not any shared ones behind its element's energy."]}}